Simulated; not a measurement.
{"formula": "CsAgUS3", "space_group": "Cmcm", "property": "Bader charges", "method": {"name": "r²SCAN+rVV10, with Bader's analysis of the density", "program": "our DFT code", "known_error": "In our tests on over 100 crystals, our DFT code's and VASP's mean charges of an element differed by 0.01 e in the median, and by about 0.3 e at most, in perchlorates, where our DFT code's match a calculation with all the electrons."}, "notes": ["A Bader charge is not an oxidation state: in a salt it's usually smaller, and in an alloy it also counts how the atoms share the space.", "Our own script averages the atoms' charges, and gives any maximum of the density on a bond between two like atoms of a non-metal or metalloid to those atoms.", "The values leave out spin–orbit coupling.", "The remaining notes are on the crystal's structure and ground state.", "A partly filled 5f shell has several states in r²SCAN, and a calculation can end in one that is up to 0.1 eV per atom above the lowest, with another gap and another ranking of the magnetic orders.", "The ground state's moments on uranium are the spins alone, without the orbital moments that spin–orbit coupling brings. The real moments on uranium, and their order, may be quite different, or they may vanish.", "r²SCAN puts the filled 5f levels of uranium too high and the empty ones too low, so the real gap may be much wider than r²SCAN's.", "The ground state's two gaps alone don't show whether spin–orbit coupling has inverted the bands.", "With spin–orbit coupling a gap in r²SCAN+rVV10 is usually too narrow, unless the bands are inverted, so it needn't be nearer the real one than the gap without.", "r²SCAN+rVV10 can choose the wrong magnetic order, or give one to a crystal that really has none."], "caution": "The crystal's structure or ground state is in some doubt; see the notes after the results.", "values": {"mean_charges_e": {"Cs": 0.82, "Ag": 0.28, "U": 2.09, "S": -1.06}, "mean_basin_volumes_Å3": {"Cs": 36.1, "Ag": 19.3, "U": 19.6, "S": 29.5}}, "structure": {"cell": {"a": 4.098, "b": 15.137, "c": 10.534}, "sites": [["Cs", "4c", 0, 0.2593, 0.25], ["Ag", "4c", 0, 0.5461, 0.25], ["U", "4a", 0, 0, 0], ["S", "4c", 0, 0.9464, 0.25], ["S", "8f", 0, 0.3816, 0.5393]], "relaxed_in": "r²SCAN+rVV10", "starting_structure": "a measured one from the Crystallography Open Database"}, "ground_state": {"method": "r²SCAN+rVV10", "program": "our DFT code", "energy_above_hull_meV_per_atom": 0, "magnetic_order": "ferromagnetic", "kind_of_order_is_decided_in_this_method": false}, "notes_on_the_results": {"notes": ["The remaining notes are on the crystal's structure and ground state.", "The magnetic order is undecided, since the lowest states are too close to rank with confidence."]}, "run_times": {"this_property": ["Our DFT code, r²SCAN+rVV10 single point with Bader charges (12 atoms, 120 k-points, spin-polarised): 4.3 min on 16 vCPUs (AMD EPYC)."]}}